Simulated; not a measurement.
{"formula": "ScZrSe2", "space_group": "Imm2", "property": "band gap", "method": {"name": "HSE06, without phonons or spin–orbit coupling", "program": "dft", "known_error": "In our tests HSE06 left no gap in two magnets that are measured to have one of about 1 eV or more."}, "notes": ["The calculation keeps the crystal's symmetry, so it could miss a gap that needs orbitals or charges to order, or atoms to pair.", "The remaining notes are on the crystal's structure and ground state.", "r²SCAN can give a metal moments that are too large, or that the real one lacks, and can choose the wrong order."], "caution": "The crystal's structure or ground state is in some doubt; see the notes after the results.", "structure": {"cell": {"a": 3.575, "b": 3.623, "c": 12.573}, "sites": [["Sc", "2a", 0, 0, 0], ["Zr", "2b", 0, 0.5, 0.258], ["Se", "2a", 0, 0, 0.4209], ["Se", "2b", 0, 0.5, 0.6688]], "relaxed_in": "r²SCAN", "starting_structure": "a calculated one from the Alexandria database"}, "values": {"band_gap_eV": 0.0, "sizes_of_the_largest_moments_within_atomic_spheres_μB": {"Zr": 0.17, "Sc": 0.15}}, "ground_state": {"method": "r²SCAN", "program": "dft", "energy_above_hull_meV_per_atom": 80, "band_gap_eV": 0.0, "magnetic_order": "ferromagnetic", "kind_of_order_is_decided_in_this_method": false}, "notes_on_the_results": {"notes": ["Neither spin has a gap at the Fermi level in HSE06.", "The remaining notes are on the crystal's structure and ground state.", "The magnetic order is undecided, since the lowest states are too close to rank with confidence."]}, "run_times": {"this_property": ["HSE06 single point with band energies (4 atoms, 243 k-points, bands at 8 k-points, spin-polarised): 42 s on 16 vCPUs (AMD EPYC)."]}}